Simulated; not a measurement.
{"material": "an amorphous solid of 50.0% As, 50.0% Se by atoms", "nominal_atomic_percent": {"As": 50.0, "Se": 50.0}, "how_its_cells_were_made": "A learned potential (a NEP) cooled 6 melts of about 100 atoms (starting temperature 1200 K) at 0.7 K/ps, under 0.3 GPa, and another, PET-MAD, annealed them. VASP, in r²SCAN+rVV10 without spin, then relaxed each glass's atoms and volume at 0 K. The melts were cooled under a load, which was chosen to bring six trial glasses near their measured densities. So fast a quench leaves more disorder than a real glass has, and the composition may really crystallise or unmix.", "cell": "Number 4 of 6. One cell's values scatter about the glass's.", "atoms_in_the_cell": {"As": 50, "Se": 50}, "structure": {"method": "A learned potential's quench, last relaxed in r²SCAN+rVV10 by our DFT code.", "cubic_cell_side_angstrom": 14.105, "positions_angstrom": {"As": [[12.65, 2.13, 0.04], [7.48, 2.44, 4.21], [13.3, 13.73, 4.69], [8.58, 11.75, 7.98], [5.42, 11.93, 3.12], [9.35, 14.08, 8.51], [2.76, 12.27, 11.66], [0.83, 7.86, 12.1], [13.96, 5.47, 5.95], [10.07, 5.97, 4.64], [8.67, 4.61, 13.9], [0.87, 0.18, 9.27], [11.3, 11.74, 2.2], [11.6, 6.02, 6.61], [5.09, 4.11, 2.29], [6.78, 1.37, 0.6], [2.31, 1.56, 11.76], [13.96, 9.74, 13.48], [12.54, 13.03, 10.88], [1.77, 2.53, 2.4], [6.6, 0.96, 5.97], [6.27, 2.43, 8.24], [8.06, 5.77, 2.0], [6.77, 9.74, 5.36], [0.21, 6.2, 1.0], [3.71, 7.53, 6.18], [4.83, 8.27, 12.11], [3.08, 6.64, 9.36], [8.86, 11.42, 1.52], [3.99, 0.17, 7.47], [5.96, 2.3, 12.56], [1.14, 3.19, 8.81], [1.56, 11.9, 9.47], [0.78, 11.15, 3.23], [1.88, 2.62, 6.52], [8.1, 9.51, 11.54], [12.36, 5.9, 13.53], [10.41, 11.05, 12.96], [2.94, 8.38, 2.54], [5.03, 12.55, 13.85], [9.92, 4.31, 9.37], [13.64, 3.01, 5.83], [9.14, 3.07, 5.94], [5.74, 6.34, 1.28], [10.68, 9.54, 5.38], [6.76, 12.18, 6.33], [12.54, 2.59, 11.62], [5.6, 10.47, 1.05], [9.53, 7.67, 1.27], [1.59, 0.15, 6.92]], "Se": [[8.5, 9.32, 2.68], [7.27, 13.43, 13.49], [8.97, 2.32, 0.58], [13.89, 8.57, 1.47], [13.46, 4.76, 11.69], [13.56, 11.38, 5.24], [12.05, 8.35, 7.03], [0.78, 3.05, 0.16], [2.07, 6.53, 13.66], [12.63, 0.02, 8.73], [3.92, 0.08, 10.7], [3.26, 3.4, 9.82], [7.56, 7.87, 13.09], [11.32, 13.86, 3.24], [4.03, 5.46, 7.41], [4.4, 0.75, 5.13], [8.66, 8.62, 6.32], [5.77, 10.3, 11.17], [11.33, 7.05, 2.96], [2.62, 9.05, 11.09], [4.33, 13.62, 1.82], [13.63, 10.95, 10.22], [1.35, 13.61, 13.01], [2.62, 10.02, 4.35], [3.26, 10.0, 0.76], [0.28, 5.43, 8.33], [6.48, 4.62, 12.85], [9.66, 0.71, 6.15], [10.71, 3.63, 4.22], [10.48, 11.7, 6.49], [3.75, 2.45, 13.52], [2.81, 4.7, 2.8], [7.78, 12.67, 3.26], [7.29, 0.73, 9.56], [9.27, 8.2, 9.75], [2.4, 8.49, 7.92], [6.03, 4.31, 4.52], [4.66, 11.93, 7.53], [5.34, 6.9, 10.19], [11.86, 12.6, 14.09], [13.72, 2.97, 3.4], [7.51, 4.37, 8.9], [10.12, 2.9, 11.39], [1.11, 13.57, 3.22], [5.68, 8.64, 7.15], [11.57, 4.1, 0.81], [11.81, 9.11, 12.59], [5.25, 7.87, 3.13], [9.86, 6.22, 10.87], [10.29, 12.22, 10.82]]}}, "density": {"method": "The volume that VASP's r²SCAN+rVV10 gave after the learned potential's quench.", "known_error": "It was about 4% under the measured density in 32 chalcogenide glasses and films.", "g_per_cm3": 4.55}, "thermal_conductivity": {"method": "Calculated by the harmonic theory of Allen and Feldman, in r²SCAN+rVV10 without spin, by our plane-wave PAW DFT code. That relaxed the cell's atoms again at its volume, to 0.003 eV/Å, and found its force constants by perturbation theory, at 300 eV and Γ. They were interpolated to 4×4×4 wavevectors. The long-ranged forces of the Born charges are left out in this cell, where the filled and empty levels at that k-point, which may be a defect's, lie within 0.5 eV, and the levels there are smeared by 0.05 eV. A mode's diffusivity sums its couplings to the others by the heat flux, and we gave that sum's delta function a Gaussian's standard deviation of 0.39 meV, which is four spacings of the lower half of the modes. The modes have Bose–Einstein statistics, and the structure is frozen at every temperature. Anharmonicity, the long free paths of sound waves, any electrons' heat and a film's interfaces are left out.", "known_error": "It usually reads low, and it failed its check on changes. For about 35 chalcogenide glasses and films at room temperature, it gave a median of about 0.75 of the measured value, and 0.6 to 1.15 for eight in ten. Most bulk selenides read about 0.7, as did Ge₂Sb₂Te₅, the best-measured film, while one laboratory's films and two Te-rich glasses mostly read high. It followed the changes among bulk Ge–Ga–Se glasses, but among like tellurides it did worse than assuming none. Other temperatures are unchecked, and many such glasses soften or crystallise below 600 K.", "cautions": ["Some of these results are doubtful; see the notes after them."], "at_300_k_w_per_m_k": 0.162, "along_x_y_and_z_at_300_k_w_per_m_k": [0.19, 0.163, 0.133], "by_temperature_w_per_m_k": {"100 K": 0.146, "150 K": 0.155, "200 K": 0.159, "250 K": 0.161, "300 K": 0.162, "400 K": 0.163, "500 K": 0.164, "600 K": 0.164}, "notes_on_the_results": {"cautions": ["In this cell, some interpolated modes away from Γ are imaginary, and are left out."]}}, "run_times": ["r²SCAN+rVV10 relaxation, perturbation theory and Allen–Feldman sums in our DFT code (100 atoms): 931 s on 16 vCPUs (AMD EPYC)."]}